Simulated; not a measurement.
{"formula": "Y4RuAl12", "space_group": "Im-3m", "property": "orbital make-up of the electronic states", "method": {"name": "r²SCAN, with Löwdin's projections of the states", "program": "our DFT code", "known_error": "In our tests on 61 crystals, our DFT code and VASP agreed within 0.05 eV on a centre and 1 point on a share nine times in ten, but another choice of orbitals often changes a share by 10 to 60% of itself, and typically moves a centre by 0.1 eV, or by 0.3 for an early metal's d and 0.7 for a metal's p."}, "notes": ["Our DFT code projects the states on free atoms' orbitals, made orthogonal by Löwdin's method, and our own script averages over energy, so counts and shares are approximate.", "A shell's centre is the mean energy of the middle 80% of its filled states, over all its element's atoms, and its marks are the means around their 10% and 90% points. Its count includes its share of the bonds, so a formally empty shell has one too.", "Energies are from the Fermi level, and states are counted down to −12 eV, or −17 for Y 4d and Al 3p. A shell may have gaps between its marks, so its centre is a mean and needn't be a level. Weight in a distant band can pull a mark far out, and the centre too.", "Densities of states are of both spins, and are converged to about 5%, except beside narrow peaks and in dips. Those at the Fermi level are averaged over about 0.1 eV, so beside a steep edge they take in its tail.", "The rest of the states lies in shells that aren't named, such as most elements' outer s, or in no orbital, as between the atoms. Most metals' empty p shells aren't projected on, so their neighbours' counts and shares take in part of that weight.", "The d shell of Y is wide enough to take in part of the neighbours' states, so its weight in the filled states and at the Fermi level can be too high."], "structure": {"cell": {"a": 8.614}, "sites": [["Y", "8c", 0.25, 0.25, 0.25], ["Ru", "2a", 0, 0, 0], ["Al", "12d", 0.25, 0, 0.5], ["Al", "12e", 0.2839, 0, 0]], "relaxed_in": "r²SCAN", "starting_structure": "a calculated one from the Alexandria database"}, "values": {"filled_shells": {"Y 4d": {"electrons_per_atom": 2.5, "centre_eV": -2.31, "lower_mark_eV": -5.5, "upper_mark_eV": -0.5}, "Ru 4d": {"electrons_per_atom": 7.8, "centre_eV": -2.36, "lower_mark_eV": -3.9, "upper_mark_eV": -0.7}, "Al 3p": {"electrons_per_atom": 2.1, "centre_eV": -3.05, "lower_mark_eV": -6.9, "upper_mark_eV": -0.7}}, "states_at_the_fermi_level_per_eV_per_atom": 0.43, "mean_states_per_eV_per_atom_in_ranges_from_the_fermi_level": {"−1.5 to 0 eV": 0.47, "−0.3 to 0 eV": 0.53, "0 to 0.3 eV": 0.32, "0 to 1.5 eV": 0.31}, "shares_at_the_fermi_level_percent": {"Al 3p": 45, "Y 4d": 30, "Ru 4d": 11, "the rest": 14}, "states_at_the_fermi_level_per_eV_per_atom_of_its_element": {"Y 4d": 0.55, "Ru 4d": 0.8, "Al 3p": 0.27}}, "ground_state": {"method": "r²SCAN", "program": "our DFT code", "energy_above_hull_meV_per_atom": 46, "magnetic_order": "none"}, "notes_on_the_results": {"notes": ["Within 1.5 eV of the Fermi level the density of states, per eV and atom and averaged over about 0.1 eV, is highest (0.60) at −1.15 eV. It stays above half of that from −2.68 to +0.18 eV, which reaches beyond those 1.5 eV. Within 1.5 eV of the Fermi level it is lowest (0.20) at +0.40 eV."]}, "run_times": {"this_property": ["Our DFT code, r²SCAN single point with density of states (17 atoms, 6×6×6 k-mesh, 11×11×11 k-mesh for the density of states): 12 s on 16 vCPUs (AMD EPYC)."]}}